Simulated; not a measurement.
{"formula": "CaSi2O5", "space_group": "C2/c", "property": "the elastic constants, and the bulk, shear and Young's moduli, in HSE06", "method": {"name": "small strains in HSE06, starting from the crystal as relaxed in HSE06", "program": "dft", "run_in": "HSE06", "as_run": ["The DFT code strained the relaxed crystal in HSE06. Its stresses are corrected for a coarse k-mesh by runs of r²SCAN."], "by_quantity": ["bulk modulus: HSE06, Hill's mean"], "in_general": "The crystal is relaxed in HSE06, with D3 dispersion if its ground state is in HSE06+D3 or has layers, chains or molecules, and strained slightly along each independent direction, in its magnetic order. Each cell's atoms are relaxed on a coarse k-mesh, and r²SCAN's change of stress on a fine one corrects for that, except in magnetic, correlated or nearly gapless insulators. The moduli are Hill's means at 0 K. The DFT code relaxes the crystal and each strained cell's atoms, and gives the stresses. Our own scripts combine them and fit the constants."}, "notes": ["The DFT code strained the relaxed crystal in HSE06. Its stresses are corrected for a coarse k-mesh by runs of r²SCAN."], "caution": "Some of these results are doubtful; see the notes after them.", "values": {"bulk_modulus_in_HSE06_in_GPa": 179, "shear_modulus_in_HSE06_in_GPa": 84, "Young's_modulus_in_HSE06_in_GPa": 218}, "structure": {"cell": {"a": 6.369, "b": 8.381, "c": 6.575, "beta": 113.62}, "sites": [["Ca", "4e", 0, 0.3279, 0.25], ["Si", "4a", 0, 0, 0], ["Si", "4e", 0, 0.6859, 0.25], ["O", "4e", 0, 0.0588, 0.25], ["O", "8f", 0.0946, 0.2005, 0.6033], ["O", "8f", 0.1982, 0.4336, 0.911]], "relaxed_in": "HSE06", "starting_structure": "a guess that was made from an entry of the Crystallography Open Database, and that a learned potential may have relaxed"}, "notes_on_the_results": {"notes": ["Elastic constants in GPa (atoms relaxed under strains of about 1%, x along a and y in the plane of a and b): C₁₁ = 269, C₁₂ = 92.4, C₁₃ = 94.4, C₂₂ = 417, C₂₃ = 120, C₃₃ = 376, C₄₄ = 36.6, C₅₅ = 113, C₆₆ = 98.6, C₁₅ = 50.9, C₂₅ = 9.3, C₃₅ = −7.7, C₄₆ = 26.4.", "A polycrystal, by Hill's mean: bulk modulus 179 GPa, shear modulus 84.0 GPa, Young's modulus 218 GPa, Poisson's ratio 0.30. The crystal is so anisotropic that the mean is only a rough guide, since Reuss's and Voigt's bounds put the shear modulus between 67.9 and 100 GPa.", "Held at HSE06's lattice and not its own, and with its atoms relaxed, r²SCAN gives a bulk modulus of 181 GPa and a shear modulus of 76.5 GPa."]}, "run_times": {"this_calculation": ["r²SCAN relaxation in a fixed cell for the elastic constants, 9 runs (16 atoms, 120 k-points): from 8 s to 20 s (both of those: 5 steps) on 16 vCPUs, summing to 1.9 min.", "HSE06 relaxation in a fixed cell for the elastic constants, 8 runs (16 atoms, 3×3×3 k-mesh): from 8 s (3 steps) to 25 s (4 steps) on 16 vCPUs, summing to 2.0 min.", "r²SCAN single point for the elastic constants, 16 runs (16 atoms): from 7 s (3×3×3 k-mesh) to 23 s (120 k-points) on 4 vCPUs (AMD EPYC), summing to 3.3 min.", "Together these used 76 vCPU-minutes."]}}